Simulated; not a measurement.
{"step": "SiH4* + I* → SiH3* + HI*", "face": "Cu(111)", "about": "Part of a network of reactions for the thermal atomic layer deposition of Cu on itself. The slab was cut from the crystal at rev-vdW-DF2's lattice (a = 3.608 Å), and is 6.2 Å thick, with its lowest 50% of atoms held. In rev-vdW-DF2's tests of this slab with Cl, CO and an adatom, a finer k-mesh than the energies' moved an energy of adsorption by up to 0.02 eV (1.4%), a wider cell (where the site was the same) by 0.03 eV (2.2%), and more held layers by 0.04 eV (3.0%), where the percentages are of those energies' mean size.", "method": "Plane-wave PAW DFT in our DFT code. rev-vdW-DF2 made the structures and vibrations, from starts that learned potentials proposed, and r²SCAN+rVV10, optB88-vdW and RPBE are single points on those structures. optB88-vdW is close kin to rev-vdW-DF2, so their agreement shows little, and RPBE has no dispersion, so it binds large fragments too weakly. A star marks what is adsorbed. Each fragment is alone in its cell on a clean face, where a film that grows is crowded and rough. Energies are electronic, with no zero-point energy unless they say so. The slab is Cu64, with its lowest 32 atoms held, in a cell of 0.90 nm² by 25 Å, with a dipole correction. Its k-mesh is 2×2 shifted for structures and 4×4 shifted for energies, which are extrapolated from a Gaussian smearing of 0.2 eV. Each energy had a search for lower electronic states. rev-vdW-DF2's also tested for a magnet, and the other methods have spin only where it found one. Reactants and products are each at their lowest found, and apart, from runs that aren't among those timed here. For a metal complex that any cycle doses, a whole silane, H2, O2, O3 and N2O, that is only among the forms in which it lands from the gas.", "search": "The learned potential PET-MAD began 36 scans and 80 guesses with the bonds half made, and refined the lowest.", "known_errors": ["Against 9 binding energies of H, O and small molecules on Ru, Rh and Ir, derived from measurements, the mean absolute error was 0.33 eV (29% of the mean size) in rev-vdW-DF2, 0.49 (43%) in r²SCAN+rVV10, 0.33 (29%) in optB88-vdW and 0.29 (25%) in RPBE. In rev-vdW-DF2, all of them were too strong. RPBE's error is mostly that of NH₃ and two alkanes, which it binds too weakly or not at all. In rev-vdW-DF2, 7 differences between them of over 0.2 eV (0.61 on average) were 25% off, and 100% had the right sign. So rev-vdW-DF2 missed our pass mark (0.2 eV and 25%, with differences under 50% off and 85% right in sign). Trends between faces are barely tested. No measured case had a halogen, a precursor or a large ligand, or was on Mo or a compound.", "A random 162 steps were searched again on PET-MAD alone, about three times as hard and from another seed. In rev-vdW-DF2 its top was over 0.1 eV lower (about 14% of a typical barrier) in 24, and that much higher in 11. Only 10 of the lower ones were converged saddles that lead to the products, and those were at most 0.5 eV lower.", "As a test of the program alone, VASP made r²SCAN+rVV10 single points on the same structures for 1099 steps of smaller fragments without spin. Its barriers differed from our DFT code's by a mean 0.004 eV (0.6% of their mean size), and by at most 0.03."], "outcome": "Its barrier is unknown, which doesn't show that the step is slow. The search with the potential found no path from these reactants to these products.", "reaction_energy_eV": {"rev-vdW-DF2": 1.14, "r²SCAN+rVV10": 1.41, "optB88-vdW": 1.09, "RPBE": 0.96, "range": "0.45 eV, 39% of their mean size (0.32 eV without RPBE)", "signs": "agree"}, "run_times": ["a search for a fragment's poses with the learned potential PET-MAD (69 atoms): 213 s on 16 vCPUs (Intel Xeon).", "a search for a step's saddles with the learned potential PET-MAD (70 atoms): 1,695 s on 16 vCPUs (Intel Xeon)."]}